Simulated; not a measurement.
{"series": "Core levels after a step on bare TiN(100): TiCl₄ loses one Cl after another, the first as it arrives from the gas", "what_changes": "the number of ligands already lost", "about": "These values are gathered from the members' own records, and the series may have further members that aren't given here. A pair of members is compared in the methods that have both. The methods disagree on it if two put it in opposite orders, each by more than any stated margin, and it's otherwise too close to tell if one is within that margin. Signs are counted likewise. A percentage is null where the mean size is within the margin. Agreement between methods doesn't show that they're right.", "quantities": [{"quantity": "Ti 2p3/2 binding energy from the Fermi level, in eV", "methods_and_checks": ["Plane-wave PAW DFT in VASP 6.6.1, as the difference of total energies with and without a core hole, corrected on a surface for the hole's periodic images. Each functional takes the same structure, which r²SCAN+rVV10 in our DFT code relaxed, mostly from a learned potential's proposal. Each element's binding energies are tied to one measured line, so the functionals' agreement on their size shows little, and it's their changes between members that test them. The runs have a frozen core, and on our test molecules r²SCAN's 2p shifts of Al, Si, P and S were on average 6 to 7% larger than all-electron PySCF's, by up to 0.6 eV, and some metals' were off by as large a share or more. A small shift whose initial- and final-state parts nearly cancel can be off by a larger one. A member with unlike atoms of an element gives the sort that its note names. Unless the quantity names an element, that atom can be of another element from one member to the next, as the one that binds comes first. Outside metals each face has its own zero, its vacuum level, so a change of binding energy between faces includes that of their potentials, and spectra wouldn't show it as it stands. Members can differ in their site and coverage, and their own records have the known errors."], "members": [{"member": "0", "note": "2p3/2 of Ti in Cl3Ti, bonded to 3 Cl, and to N and Ti of the surface; its own record has a doubt; its sort is unchecked against measurements. The runs are spin-polarised, and for such a Ti cases with and without spin compare poorly.", "r²SCAN": 453.7, "RPBE": 454.14}, {"member": "1", "note": "2p3/2 of Ti in Cl2Ti, bonded to 2 Cl, and to N of the surface; its own record has a doubt; its sort is unchecked against measurements. The runs have no spin, and for such a Ti cases with and without spin compare poorly.", "RPBE": 454.23, "PBEsol": 454.22}]}, {"quantity": "Cl 2p3/2 binding energy from the Fermi level, in eV", "methods_and_checks": ["Plane-wave PAW DFT in VASP 6.6.1, as the difference of total energies with and without a core hole, corrected on a surface for the hole's periodic images. Each functional takes the same structure, which r²SCAN+rVV10 in our DFT code relaxed, mostly from a learned potential's proposal. Each element's binding energies are tied to one measured line, so the functionals' agreement on their size shows little, and it's their changes between members that test them. The runs have a frozen core, and on our test molecules r²SCAN's 2p shifts of Al, Si, P and S were on average 6 to 7% larger than all-electron PySCF's, by up to 0.6 eV, and some metals' were off by as large a share or more. A small shift whose initial- and final-state parts nearly cancel can be off by a larger one. A member with unlike atoms of an element gives the sort that its note names. Unless the quantity names an element, that atom can be of another element from one member to the next, as the one that binds comes first. Outside metals each face has its own zero, its vacuum level, so a change of binding energy between faces includes that of their potentials, and spectra wouldn't show it as it stands. Members can differ in their site and coverage, and their own records have the known errors."], "members": [{"member": "0", "note": "2p3/2 of Cl, bonded to Ti of the surface; its own record has a doubt; its sort is unchecked against measurements", "r²SCAN": 197.95, "RPBE": 198.02, "PBEsol": 198.0}, {"member": "1", "note": "2p3/2 of Cl, bonded to Ti of the surface; its sort is unchecked against measurements", "r²SCAN": 197.94, "RPBE": 197.94, "PBEsol": 197.91}], "agreement": {"margin": 0.1, "all methods": {"on_each_member's_sign": {"agree": 2, "disagree": 0}, "on_each_pair's_order": {"agree": 0, "disagree": 0, "too_close_to_tell": 1}}, "RPBE against r²SCAN": {"on_each_member's_sign": {"agree": 2, "disagree": 0}, "on_each_pair's_order": {"agree": 0, "disagree": 0, "too_close_to_tell": 1}, "mean_difference": 0.035, "mean_absolute_difference_as_percent_of_the_mean_size": 0.0, "mean_absolute_difference_in_changes_between_members_as_percent_of_their_mean_size": null}, "PBEsol against r²SCAN": {"on_each_member's_sign": {"agree": 2, "disagree": 0}, "on_each_pair's_order": {"agree": 0, "disagree": 0, "too_close_to_tell": 1}, "mean_difference": 0.01, "mean_absolute_difference_as_percent_of_the_mean_size": 0.0, "mean_absolute_difference_in_changes_between_members_as_percent_of_their_mean_size": null}}}, {"quantity": "shift from the substrate's own line, of a surface atom that the species has changed, in eV", "methods_and_checks": ["Plane-wave PAW DFT in VASP 6.6.1, as the difference of total energies with and without a core hole, corrected on a surface for the hole's periodic images. Each functional takes the same structure, which r²SCAN+rVV10 in our DFT code relaxed, mostly from a learned potential's proposal. Each element's binding energies are tied to one measured line, so the functionals' agreement on their size shows little, and it's their changes between members that test them. The runs have a frozen core, and on our test molecules r²SCAN's 2p shifts of Al, Si, P and S were on average 6 to 7% larger than all-electron PySCF's, by up to 0.6 eV, and some metals' were off by as large a share or more. A small shift whose initial- and final-state parts nearly cancel can be off by a larger one. A member with unlike atoms of an element gives the sort that its note names. Unless the quantity names an element, that atom can be of another element from one member to the next, as the one that binds comes first. Outside metals each face has its own zero, its vacuum level, so a change of binding energy between faces includes that of their potentials, and spectra wouldn't show it as it stands. Members can differ in their site and coverage, and their own records have the known errors."], "members": [{"note": "2p3/2 of surface Ti bonded to 5 N, and to Cl of the species; the mean of 2 at 0.05 and 1 at 0.59 in r²SCAN; its own record has a doubt; its sort is unchecked against measurements"}, {"note": "2p3/2 of surface Ti bonded to 5 N, and to Cl of the species; the mean of 2 at 0.12 and 2 at 0.59 in r²SCAN; its sort is unchecked against measurements", "r²SCAN": 0.36, "RPBE": 0.29, "PBEsol": 0.29}]}]}